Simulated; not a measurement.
{"formula": "AgNi(SO4)2", "space_group": "P-1", "property": "effective masses", "method": {"name": "r²SCAN+U without spin–orbit coupling or phonons, as the bare bands' conductivity masses, averaged over each edge's carriers at 300 K", "program": "The DFT code and BoltzTraP2 26.3.1"}, "notes": ["A carrier's mass is the harmonic mean over directions.", "The distance to the next band is the least at one k-point, among the states within 0.1 eV of the edge.", "The moments are held in their order, which a real crystal may have lost at 300 K. Another order, even of nearly the same energy, can halve or double a heavy mass.", "These masses can depend strongly on the U, and with the same U two codes differed by a quarter in one of our tests. Real carriers in such a crystal may hop as small polarons, which are left out.", "The remaining notes are on the crystal's structure and ground state.", "In our tests on oxides of divalent Mn or Ni, the gap in r²SCAN with a U was mostly too narrow, by up to 1.8 eV.", "r²SCAN+U can choose the wrong magnetic order, or give one to a crystal that really has none."], "caution": "Some of these results are doubtful; see the notes after them.", "values": {"electron_mass_mₑ": 12, "electron_masses_by_direction_mₑ": {"at 16° from [111]": 5.9, "at 22° from [1−1−1]": 20, "at 10° from [01−1]": 31}, "electron_density_of_states_mass_mₑ": 10, "effective_density_of_conduction_states_at_300_K_per_cm3": 7.9e+20, "distance_to_the_next_conduction_band_of_its_spin_eV": 0.0, "hole_mass_mₑ": 16, "hole_masses_by_direction_mₑ": {"normal to the bc plane": 11, "at 4° from [011]": 15, "at 2° from [01−1]": 31}, "hole_density_of_states_mass_mₑ": 12, "effective_density_of_valence_states_at_300_K_per_cm3": 1.1e+21, "distance_to_the_next_valence_band_of_its_spin_eV": 0.0}, "structure": {"cell": {"a": 4.805, "b": 8.268, "c": 8.412, "alpha": 114.94, "beta": 96.77, "gamma": 91.2}, "sites": [["Ag", "2i", 0.1608, 0.2052, 0.0074], ["Ni", "2i", 0.2219, 0.7236, 0.4522], ["S", "2i", 0.2369, 0.028, 0.306], ["S", "2i", 0.3283, 0.5335, 0.742], ["O", "2i", 0.0239, 0.4976, 0.745], ["O", "2i", 0.0943, 0.1877, 0.3985], ["O", "2i", 0.0984, 0.8644, 0.3033], ["O", "2i", 0.1979, 0.9889, 0.1095], ["O", "2i", 0.3696, 0.6192, 0.6258], ["O", "2i", 0.4392, 0.6613, 0.9298], ["O", "2i", 0.4616, 0.9509, 0.6339], ["O", "2i", 0.47, 0.3676, 0.6956]], "relaxed_in": "r²SCAN+U (U = 2.4 eV on Ni)", "starting_structure": "a calculated one from the Alexandria database"}, "ground_state": {"method": "r²SCAN+U", "program": "dft", "energy_above_hull_meV_per_atom": 44, "magnetic_order": "antiferromagnetic"}, "notes_on_the_results": {"notes": ["The gap of these bands, 0.43 eV, is well under HSE06's, 1.27, but HSE06 can overstate the gaps of such compounds, so either may be the nearer.", "The real crystal may be a metal, without these band edges.", "The magnetic cell is twice as large as the crystal's primitive cell. That folds the bands, so the next band can be the same one, brought from another wavevector.", "The remaining notes are on the crystal's structure and ground state.", "The crystal's relaxation began in space group R-3 with 12 atoms in the primitive cell, and didn't keep that symmetry.", "The crystal lies 44 meV per atom above another structure of this formula, one from our own calculations in space group P-1 too but with its atoms arranged differently.", "Against the structure on which the magnetic orders were first compared, the lowest one's relaxation shifts atoms by up to 0.64 Å."], "on_the_method": {"known_error": "We have no test on magnets or on bands as narrow as its electrons' and holes', whose masses depend strongly on the functional and the U, and whose real carriers often hop as small polarons."}}, "run_times": {"this_property": ["r²SCAN+U single point with band energies, 9 runs (48 atoms, 192 k-points, spin-polarised): from 1.9 min (bands at 2 k-points) to 4.3 min (bands at 160 k-points) on 16 vCPUs (AMD EPYC), summing to 29 min.", "BoltzTraP2, band interpolation and Boltzmann transport (48 atoms, 24 bands, 360 irreducible k-points): 8 s on 4 vCPUs (AMD EPYC).", "Together these used 7.6 vCPU-hours."]}}